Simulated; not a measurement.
{"formula": "CsCdInI4", "space_group": "P2_1/m", "property": "relaxed structure and formation energy", "method": {"name": "r²SCAN+rVV10", "program": "our DFT code"}, "notes": ["The values with spin–orbit coupling rest on a further run, with no atom moved. All the others leave it out. In our tests on six compounds, our DFT code and VASP differed by 0.01 eV per atom on average in the coupling's effect on the formation energy.", "The hull is built from a list of measured and predicted phases of these elements, in the same method. Most of those were relaxed by a learned potential and then loosely by DFT, which in a few left the potential's cell as it was.", "A label such as I1 counts that element's sites, in the structure's order.", "The formation energy is relative to bcc Cs, hcp Cd, fcc In and solid I₂.", "Our list of phases has no other structure of this formula, so none was compared.", "The gap of a halide in r²SCAN+rVV10 is typically 25 to 35% too narrow, by our tests."], "caution": "Some of these results are doubtful; see the notes after them.", "values": {"formation_energy_eV_per_atom": -0.949, "energy_above_hull_meV_per_atom": 28, "cohesive_energy_eV_per_atom": 2.46, "band_gap_eV": 2.73, "gap_is_direct": false, "least_direct_gap_eV": 2.74, "density_g_per_cm3": 4.75, "volume_Å3_per_atom": 43.31, "magnetic_order": "none", "formation_energy_with_spin_orbit_eV_per_atom": -0.935, "band_gap_with_spin_orbit_eV": 2.65, "least_direct_gap_with_spin_orbit_eV": 2.66, "dimensions_of_bonding": 3, "is_polar": false, "nearest_neighbours_Å": {"Cd–I": 2.76, "In–I": 3.33, "Cs–I": 3.77}, "neighbours": {"Cs": "9 I at 3.77 to 4.22 Å and 1 Cd at 4.22 Å [2 more I at 4.75 Å]", "Cd": "4 I (1 at 2.76, 1 at 2.77 and 2 at 2.80 Å) [CdI₄ tetrahedron, angles 105 to 123°]", "In": "6 I (3 at 3.33, 2 at 3.83 and 1 at 3.88 Å) and 1 Cd at 3.89 Å [1 more I at 4.15 Å]", "I1": "1 Cd at 2.77 Å, 2 In at 3.33 and 3.88 Å and 1 Cs at 3.77 Å", "I2": "1 Cd at 2.76 Å and 4 Cs (1 at 3.98, 1 at 4.16 and 2 at 4.22 Å)", "I3": "1 Cd at 2.80 Å, 2 In at 3.33 and 3.83 Å and 2 Cs at 3.98 and 4.07 Å"}, "lowest_mixture_of_other_formulas": [{"formula": "Cs2CdI4", "space_group": "P2_1/m", "share_of_atoms": 0.5, "formation_energy_eV_per_atom": -1.352, "structure_is_from": "the Materials Project"}, {"formula": "InI", "space_group": "Cmcm", "share_of_atoms": 0.286, "formation_energy_eV_per_atom": -0.522, "structure_is_from": "the Materials Project"}, {"formula": "CdI2", "space_group": "P6_3mc", "share_of_atoms": 0.214, "formation_energy_eV_per_atom": -0.71, "structure_is_from": "the Materials Project"}], "energy_above_that_mixture_meV_per_atom": 28}, "structure": {"cell": {"a": 7.042, "b": 8.302, "c": 11.287, "beta": 113.25}, "sites": [["Cs", "2e", 0.2653, 0.25, 0.0714], ["Cd", "2e", 0.8011, 0.25, 0.6946], ["In", "2e", 0.1595, 0.25, 0.5061], ["I", "2e", 0.5716, 0.25, 0.4306], ["I", "2e", 0.6256, 0.25, 0.8741], ["I", "4f", 0.0631, 0.5183, 0.7533]], "relaxed_in": "r²SCAN+rVV10", "before_relaxation": {"source": "a calculated one from the Alexandria database", "space_group": "P2_1/m", "cell": {"a": 8.19, "b": 8.448, "c": 10.456, "beta": 108.06}, "sites": [["Cs", "2e", 0.2456, 0.25, 0.055], ["Cd", "2e", 0.7769, 0.25, 0.6788], ["In", "2e", 0.228, 0.25, 0.5478], ["I", "2e", 0.559, 0.25, 0.4127], ["I", "2e", 0.5899, 0.25, 0.8648], ["I", "4f", 0.0056, 0.5107, 0.7305]]}}, "notes_on_the_results": {"notes": ["DFT reaches this structure both by itself and after a learned potential has taken the relaxation's first steps. No distortion of lower symmetry was looked for, except any that an order of spins or orbitals brings, so the crystal may be unstable against one.", "The crystal's relaxation moved far from the starting structure.", "Through its 4 I, Cd shares a face with 1 In, and corners with 3 In. Through its 6 I, In shares a face with 1 Cd, edges with 2 In, and corners with 3 Cd and 2 In (In–I–In 155°). That count leaves out Cs.", "No moments survive from a start with parallel spins.", "The band gap is indirect, from the zone-boundary point k = (0.5, 0, 0) to Γ. The least direct gap lies at the zone-boundary point k = (0.5, 0, 0). Here k is in the reciprocal axes of the conventional cell."], "on_the_method": {"known_error": "On compounds with a large volume per atom in our tests, it missed measured formation enthalpies by 0.06 eV per atom and volumes by 1.7% on average. Its competing phases and elements may have used any of our builds. Put on one zero, their energies agreed within 0.13 meV per atom in nine of ten, but about one magnetic run in fifty ended in another state."}}, "run_times": {"relaxation_and_ground_state": ["The learned potential PET-MAD, first guess at the structure, which DFT may not use (14 atoms): 11 s on 4 vCPUs (AMD EPYC).", "Our DFT code, r²SCAN+rVV10 single point, 2 runs (14 atoms): 12 s (12 k-points) and 49 s (16 k-points, spin-polarised) on 4 vCPUs (Intel Xeon).", "Our DFT code, r²SCAN+rVV10 single point (14 atoms, 18 k-points, spin-polarised): 17 s on 16 vCPUs (Intel Xeon).", "Our DFT code, r²SCAN+rVV10 relaxation, 5 runs (14 atoms): from 10 s (12 k-points, 2 steps) to 31 s (12 k-points, 12 steps) on 16 vCPUs (Intel Xeon), summing to 2.0 min.", "Our DFT code, r²SCAN+rVV10 single point with band energies, 2 runs (14 atoms, 24 k-points): 18 s (bands at 69 k-points) and 20 s (bands at 30 k-points) on 16 vCPUs.", "Our DFT code, r²SCAN+rVV10+SOC single point with band energies (14 atoms, 12 k-points, bands at 12 k-points): 38 s on 16 vCPUs (Intel Xeon).", "Together these used 62 vCPU-minutes."]}}